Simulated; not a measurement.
{"formula": "KNiCoCl6", "space_group": "P312", "property": "Bader charges", "method": {"name": "r²SCAN+U+rVV10 (U = 2.4 eV on Ni and 2.3 eV on Co), with Bader's analysis of the density", "program": "our DFT code", "known_error": "In our tests on over 100 crystals, our DFT code's and VASP's mean charges of an element differed by 0.01 e in the median, and by about 0.3 e at most, in perchlorates, where our DFT code's match a calculation with all the electrons."}, "notes": ["A Bader charge is not an oxidation state: in a salt it's usually smaller, and in an alloy it also counts how the atoms share the space.", "Our own script averages the atoms' charges, and gives any maximum of the density on a bond between two like atoms of a non-metal or metalloid to those atoms.", "The remaining notes are on the crystal's structure and ground state.", "In our tests on five chlorides and bromides, the gap in r²SCAN with a U was up to 1.5 eV too narrow.", "r²SCAN+U+rVV10 can choose the wrong magnetic order, or give one to a crystal that really has none."], "caution": "The crystal's structure or ground state is in some doubt; see the notes after the results.", "values": {"mean_charges_e": {"K": 0.88, "Ni": 1.18, "Co": 1.26, "Cl": -0.55}, "mean_basin_volumes_Å3": {"K": 21.7, "Ni": 10.0, "Co": 8.7, "Cl": 28.2}}, "structure": {"cell": {"a": 6.047, "c": 6.899}, "sites": [["K", "1a", 0, 0, 0], ["Ni", "1d", "1/3", "2/3", 0.5], ["Co", "1f", "2/3", "1/3", 0.5], ["Cl", "6l", 0.3721, 0.0151, 0.6905]], "relaxed_in": "r²SCAN+U+rVV10 (U = 2.4 eV on Ni and 2.3 eV on Co)", "starting_structure": "a calculated one from the Alexandria database"}, "ground_state": {"method": "r²SCAN+U+rVV10", "program": "our DFT code", "energy_above_hull_meV_per_atom": 76, "magnetic_order": "ferromagnetic", "kind_of_order_is_decided_in_this_method": false}, "notes_on_the_results": {"notes": ["The basins leave out 4% of the cell, where the density is under 0.001 electrons per bohr³.", "The remaining notes are on the crystal's structure and ground state.", "The magnetic order is undecided, since the lowest states are too close to rank with confidence."]}, "run_times": {"this_property": ["Our DFT code, r²SCAN+U+rVV10 single point with Bader charges (9 atoms, 192 k-points, spin-polarised): 68 s on 16 vCPUs (Intel Xeon)."]}}